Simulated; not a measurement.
{"formula": "Pr2O2S", "space_group": "P-3m1", "property": "Bader charges", "method": {"name": "r²SCAN, with Bader's analysis of the density", "program": "our DFT code", "known_error": "In our tests on ten compounds of lanthanides with 4f in the core, our DFT code's charge on the lanthanide was 0.03 to 0.08 e higher than VASP's, and no other element's differed by more."}, "notes": ["A Bader charge is not an oxidation state: in a salt it's usually smaller, and in an alloy it also counts how the atoms share the space.", "Our own script averages the atoms' charges, and gives any maximum of the density on a bond between two like atoms of a non-metal or metalloid to those atoms.", "The remaining notes are on the crystal's structure and ground state.", "Pr is calculated as trivalent, with its 4f electrons held in the core, so their moment and levels are left out. Its PAW file is pslibrary's, regenerated with an added f projector that was set by agreement with VASP.", "Pr's filled 4f level can really lie above the anions' bands, and narrow the gap greatly.", "The gap in r²SCAN is usually too narrow, unless a real 4f level lies inside it."], "structure": {"cell": {"a": 4.014, "c": 6.896}, "sites": [["Pr", "2d", "1/3", "2/3", 0.2803], ["O", "2d", "1/3", "2/3", 0.629], ["S", "1a", 0, 0, 0]], "relaxed_in": "r²SCAN", "starting_structure": "a calculated one from the Materials Project"}, "values": {"mean_charges_e": {"Pr": 2.12, "O": -1.41, "S": -1.41}, "mean_basin_volumes_Å3": {"Pr": 18.2, "O": 15.4, "S": 29.0}}, "ground_state": {"method": "r²SCAN", "program": "our DFT code", "energy_above_hull_meV_per_atom": 0, "magnetic_order_without_4f_moments": "none"}, "run_times": {"this_property": ["Our DFT code, r²SCAN single point with Bader charges (5 atoms, 450 k-points): 8 s on 4 vCPUs (AMD EPYC)."]}}